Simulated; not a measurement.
{"title": "A matched pair for the selective deposition of Mo: Mo(NtBu)₂(NMe₂)₂, with Si(nPr)(OMe)₃ as the inhibitor, on Mo(110) and on SiO₂", "precursor": "Mo(NtBu)₂(NMe₂)₂ [bis(tert-butylimido)bis(dimethylamido)molybdenum]", "inhibitor": "Si(nPr)(OMe)₃ [trimethoxy(propyl)silane]", "co-reactant": "H₂ [hydrogen]", "series": ["Selective deposition: each precursor, after Si(nPr)(OMe)₃ [trimethoxy(propyl)silane], on two surfaces. The first is bare Mo(110), and the second is amorphous SiO₂ with 4.1 OH per nm²", "Selective deposition: Mo(NtBu)₂(NMe₂)₂ [bis(tert-butylimido)bis(dimethylamido)molybdenum], after each inhibitor, on two surfaces. The first is bare Mo(110), and the second is amorphous SiO₂ with 4.1 OH per nm²"], "method": "Plane-wave PAW DFT, on periodic slabs. Learned potentials quenched any glass and proposed the poses and paths, and r²SCAN+rVV10 refined the lowest, so it gives the structures, bond lengths and charges. The other functionals' energies are single points on those structures, with hybrids only where the slab has a gap. A lower pose or path may exist, and only a few sorts of first reaction were searched. On a layer those were up to three sorts at what is left of the surface, and one attack on the inhibitor.", "known_errors": "Such calculations failed our test of whether they predict a measured selectivity. A kinetic rule, which we fixed beforehand, turned their energies into a call of growth on one surface, on the other, or with no selectivity. It was right for 22 of 50 published cases (44%), where always saying “no selectivity” is right for 25. Of the 25 selective cases it got 6 and had 3 backwards, and it called 9 of the other 25 selective. Where all the functionals agreed it was right for 19 of 38. On 24 further cases it got 11, as does that same guess. This tests the slabs, the energies and that rule together, and says nothing of any one energy's accuracy. The simpler comparisons of rates that are given here weren't tested themselves, and neither they nor the methods' agreement should be read as a forecast of whether or where a film grows. Each surface is one small, ideal patch, which is taken to stay as it is. A rate is that of the most reactive site that was found, however scarce, so a face with few such sites can seem as reactive as one with many. Steps, grain boundaries, dirt, later reactions, the precursor's decomposition in the gas and the growth of nuclei are left out, so a ratio of first steps' rates isn't a film's selectivity. This method's transition states missed our check against measurements: r²SCAN+rVV10 put 18 of 19, mostly of small molecules on silicon and metals, lower against the gas than experiments do, and was off by 0.38 eV on average (76% of their mean size, or 3.7 decades in a rate at 250 °C), and rev-vdW-DF2 by 0.30 eV (59%). A second check judged r²SCAN+rVV10's mean errors by pass marks that we fixed beforehand. Its measurements are mostly of small molecules, and its desorptions mostly of weakly bound ones, near 200 K. The 55 free-energy barriers to desorption from metals were 22% off, mostly too high, which passes, but is no better than guessing one value for all (rev-vdW-DF2 was 30% off, mostly too low, and misses). Without Au and Ag r²SCAN+rVV10's error is 32%, which would miss. The 31 on bare oxides and graphite were 18% off, which passes (rev-vdW-DF2 was 29% off, and misses). The 20 prefactors of desorption were 1.5 decades off, mostly too high, which only just passes, but is no better than guessing one value for all. The 16 free-energy barriers to a first reaction on metals were 26% off, mostly too low, which misses (rev-vdW-DF2 was 26% off, mostly too low, and misses). The 14 free-energy barriers to a layer's decomposition on metals were 51% off, mostly too high, which misses, and is no better than guessing one value for all (rev-vdW-DF2 was 50% off, and misses). The worst was four times too high, in a perfect layer that left its fragments no free site, and 3 more layers gave no value. The 10 chances that a precursor reacts at a collision were 4.2 decades off, too high in 8, which misses, and is no better than guessing one value for all (rev-vdW-DF2 was 4.0 decades off, too high in 8, and misses). About half of those references are our estimates from the dose that saturates a face, whereas the calculation is for its best site. The 12 chances that H₂ or CH₄ reacts at a collision with a metal were 1.6 decades off, too high in 12, which passes (rev-vdW-DF2 was 1.0 decades off, too high in 10, and passes). The 43 full layers' densities were 27% off, which misses. On metals the outcome was right for 42 of 43 molecules that react on heating, and 18 of 27 that leave whole, which misses. Another 5 of its slowest cases hadn't ended. No rate was checked for a precursor of Mo, Ru or Hf, on a native oxide, or for any precursor on a layer. The SiO₂ slab isn't in its lowest form. The values here count from the slab as it was prepared, unless they say otherwise.", "definitions": "Energies are electronic ones, in eV, with no zero-point term. A binding energy, a top and a reaction energy count from the surface and the molecule apart, and are negative where they lie lower. A reaction's top is its highest saddle, or what stands in for one, and its products may lie higher still. Its barrier is that top above the whole molecule's bound state, as it's given. No barrier was searched between that state and the gas or a path's start, so the desorption barrier is taken as the binding's size. A reaction's values are those of the site where its path was followed, and its product may lie lower at another. A table of the fastest reaction's rates takes each method's own fastest at each temperature. But on a layer each reaction's way in from the gas was followed too, and gives the top where it's the harder step. A layer's loss counts from the intact layer, with any co-reactant apart. It's that of one of the better-held molecules, so a weaker one may go sooner, and the last ones later. A method that has no value for it is given r²SCAN+rVV10's in the fates. Those and the uptakes are a freshly dosed layer's, before any co-reactant. A star marks what is bound to the surface, and ·H a molecule or ligand that has taken up a hydrogen.", "rates": {"about": "Rates are by transition-state theory, from each named method's energies on r²SCAN+rVV10's structures, with a value for each temperature. The spread is the range of the methods' logarithms. rev-vdW-DF2 and optB88-vdW are close kin, so their agreement shows little. Gases are ideal, with their translation, rigid rotation, symmetry number and spin. Calculated vibrations are r²SCAN+rVV10's harmonic ones, of the whole molecule and of the surface's light atoms that it engages. A small imaginary one counts as real, and any under 50 cm⁻¹ is raised to that. Estimated vibrations come from a rule of ours, which turns a gas's rigid motions into soft vibrations and is fitted to calculated ones, so their prefactors are only typical ones. On 919 calculated states, most of them outside that fit, it misses the free energy's thermal part by 12% on average (about 13-fold in a rate at 280 °C), and by far more with bulky ligands, so it's shifted to match a like calculated state where there is one. For a bulky precursor that is bonded or reacting on an insulator's layer, that shift instead comes from fits of ours to how tightly its structure is held, made on about 4,000 calculated states. With each face left out in turn, they miss those states' thermal part by 5% on average (about threefold in a rate at 250 °C). They're less sure in the most crowded states, and at a top that is no saddle. On a conductor's layer the same fits are used, and are less sure, since they were made on insulators. They're corrected there by half of their mean miss on the clean face, for that precursor or else for others. Every site is taken to cover 0.2 nm², to match the calculated one, to ignore its neighbours and to trap each molecule that strikes it while it's empty. Desorption follows from that by detailed balance. “At once” marks a constant over kT/h, about 10¹³ s⁻¹, where this theory fails and no spread is given. A reaction's rate is how fast an unreacted site is converted for good, if that were its only reaction. A product can fall back until its by-product leaves, or until a further step uses it up, which is assumed to take a second. Only the time that a site spends unreacted is counted, so a rate can exceed that step's. A reaction with no barrier, whose product lies below the bound molecule, is taken straight from the gas, with no wait as that molecule, so its rate is an upper limit. A layer's group that leaves as a molecule counts as lost only once it's in the gas. An H atom that splits off an arriving molecule on a metal is assumed not to return. The rate includes the wait for a molecule, so it can't exceed the collisions, and methods that all reach that limit may still differ on the barrier. Tunnelling, other conformers and a weakly bound molecule's free gliding are left out, so the spread isn't the whole error. These are single steps on an ideal face, and not rates of growth.", "celsius": [150, 250, 350], "pressures_Pa": {"precursor": 10, "inhibitor": 100, "co-reactant": 100}}, "surfaces": {"Mo(110)": {"is": "bare Mo(110)", "work_function_eV": {"r²SCAN+rVV10": 4.75}}, "SiO₂": {"is": "amorphous SiO₂ with 4.1 OH per nm²", "note": "This is one patch of 1.5 nm² of one glass, whose sites differ from each other and from other patches'. It has strained small rings, and hollows about 5 Å deep.", "slab's_band_edges_from_the_vacuum_eV": {"r²SCAN+rVV10": {"highest_filled": -8.15, "lowest_empty": -1.93}, "HSE06-D3(BJ)": {"highest_filled": -9.09, "lowest_empty": -1.75}}}}, "precursor_on_the_clean_surfaces": {"Mo(110)": {"cell": "1.54 nm², 88 atoms before the gas, 3×3 k-points and 510 eV", "whole_molecule": {"held_by": "4 bonds between its N and the face's Mo and 4 bonds between its Mo and the face's Mo", "shortest_distances_Å": {"its N to the face's Mo": 1.97, "its Mo to the face's Mo": 2.65}, "its_most_stretched_bond": "Mo–N, by 18%", "bader_charge_of_the_bound_molecule_e": -1.7, "binding_energy_eV": {"r²SCAN+rVV10": -5.3, "rev-vdW-DF2": -4.66, "optB88-vdW": -4.65, "spread": "0.65 eV (12%)"}, "vibrations": "calculated", "desorption": {"log10_prefactor_per_second_at_250_C": 24.0, "log10_rate_constant_per_second": {"r²SCAN+rVV10": [-39.7, -27.5, -19.2], "rev-vdW-DF2": [-32.1, -21.3, -14.1], "optB88-vdW": [-31.9, -21.2, -14.0], "spread": [7.8, 6.3, 5.2]}}}, "fastest_reaction_by_r²SCAN+rVV10_at_250_C": {"equation": "Mo(NtBu)₂(NMe₂)₂ → Mo(NtBu)(NMe₂)₂* + NtBu*", "sort": "scission of its Mo–NtBu bond", "lengths_at_its_top_Å": {"Mo–N, parting": 3.67}, "bader_charge_of_the_gas's_atoms_at_its_end_e": -1.91, "reaction_energy_eV": {"r²SCAN+rVV10": -6.19, "rev-vdW-DF2": -5.48, "optB88-vdW": -5.5, "spread": "0.71 eV (11%)"}, "vibrations": "calculated", "log10_prefactor_per_second_at_250_C": 13.8}, "other_reactions": [{"equation": "Mo(NtBu)₂(NMe₂)₂ → Mo(NtBu)₂(NMe₂)* + NMe₂*", "doubts": ["Some of these results are doubtful; see the notes after them."], "r²SCAN+rVV10": {"reaction_energy_eV": -5.79}, "notes_on_the_results": {"doubts": ["Its reaction energy is that of a lower form of the product, to which no way was calculated."]}}, {"equation": "Mo(NtBu)₂(NMe₂)₂ → C₁₂H₂₉MoN₄* + H*, by C–H scission", "doubts": ["Some of these results are doubtful; see the notes after them."], "r²SCAN+rVV10": {"reaction_energy_eV": -6.25}, "notes_on_the_results": {"doubts": ["Another proposed path, which might be lower, came to nothing in DFT.", "Its reaction energy is that of a lower form of the product, to which no way was calculated."]}}]}, "SiO₂": {"whole_molecule": {"held_by": "2 hydrogen bonds between its N and the face's H", "shortest_distances_Å": {"its N to the face's H": 1.77}, "bader_charge_of_the_bound_molecule_e": 0.15, "binding_energy_eV": {"r²SCAN+rVV10": -1.36, "rev-vdW-DF2": -1.24, "optB88-vdW": -1.6, "HSE06-D3(BJ)": -1.43, "ωB97M-V": -1.3, "spread": "0.36 eV (26%)"}, "vibrations": "calculated", "desorption": {"log10_prefactor_per_second_at_250_C": 21.2, "log10_rate_constant_per_second": {"r²SCAN+rVV10": [6.0, 8.9, 10.9], "rev-vdW-DF2": [7.5, 10.1, 11.9], "optB88-vdW": [3.1, 6.6, 8.9], "HSE06-D3(BJ)": [5.2, 8.3, 10.3], "ωB97M-V": [6.7, 9.5, 11.4], "spread": [4.4, 3.5, 3.0]}}}, "fastest_reaction_by_r²SCAN+rVV10_at_250_C": {"equation": "O–H* + Mo(NtBu)₂(NMe₂)₂ → O–Mo(NtBu)₂(NMe₂)* + HNMe₂", "doubts": ["Some of these results are doubtful; see the notes after them."], "sort": "exchange of its NMe₂ with the face's O–H", "reaction_energy_with_the_by_product_in_the_gas_eV": {"r²SCAN+rVV10": -1.48, "rev-vdW-DF2": -1.34, "optB88-vdW": -1.65, "HSE06-D3(BJ)": -1.62, "ωB97M-V": -1.53, "spread": "0.31 eV (21%)"}, "desorption_barrier_of_the_by_product_eV": {"r²SCAN+rVV10": 0.76, "rev-vdW-DF2": 0.64, "optB88-vdW": 0.73, "HSE06-D3(BJ)": 0.6, "ωB97M-V": 0.75, "spread": "0.16 eV (21%)"}, "vibrations": "calculated", "notes_on_the_results": {"doubts": ["No barrier was found on the path to its product, so its rate is an upper limit."]}}, "other_reactions": [{"equation": "O–H* + Mo(NtBu)₂(NMe₂)₂ → O–Mo(NtBu)(NHtBu)(NMe₂)₂*", "doubts": ["Some of these results are doubtful; see the notes after them."], "r²SCAN+rVV10": {"reaction_energy_eV": -1.75}, "notes_on_the_results": {"doubts": ["At 250 °C its product mostly falls back.", "Another proposed path, which might be lower, came to nothing in DFT."]}}]}}, "inhibitor_on_the_clean_surfaces": {"Mo(110)": {"doubts": ["Some of these results are doubtful; see the notes after them."], "whole_molecule": {"held_by": "2 bonds between its Si and the face's Mo and 4 bonds between its O and the face's Mo", "shortest_distances_Å": {"its Si to the face's Mo": 2.6, "its O to the face's Mo": 2.15}, "its_most_stretched_bond": "Si–O, by 22%", "bader_charge_of_the_bound_molecule_e": -0.93, "binding_energy_eV": {"r²SCAN+rVV10": -2.03, "rev-vdW-DF2": -1.76, "optB88-vdW": -1.78, "spread": "0.27 eV (13%)"}, "vibrations": "calculated", "desorption": {"log10_prefactor_per_second_at_250_C": 21.5, "log10_rate_constant_per_second": {"r²SCAN+rVV10": [-2.1, 2.4, 5.5], "rev-vdW-DF2": [1.1, 5.0, 7.6], "optB88-vdW": [0.9, 4.8, 7.5], "spread": [3.2, 2.6, 2.1]}}}, "fastest_reaction_by_r²SCAN+rVV10_at_250_C": {"equation": "Si(nPr)(OMe)₃ → Si(nPr)(OMe)₂* + OMe*", "doubts": ["Some of these results are doubtful; see the notes after them."], "sort": "scission of its Si–OMe bond", "lengths_at_its_top_Å": {"Si–O, parting": 2.57}, "bader_charge_of_the_gas's_atoms_at_its_end_e": -1.19, "reaction_energy_eV": {"r²SCAN+rVV10": -3.01, "rev-vdW-DF2": -2.73, "optB88-vdW": -2.78, "spread": "0.28 eV (9%)"}, "vibrations": "calculated", "notes_on_the_results": {"doubts": ["Another proposed path, which might be lower, came to nothing in DFT.", "Its reaction energy is that of a lower form of the product, to which no way was calculated."]}}, "other_reactions": [{"equation": "Si(nPr)(OMe)₃ → SiC₅H₁₃O₂* + CH₂O* + H*, in which further bonds part too", "doubts": ["Some of these results are doubtful; see the notes after them."], "r²SCAN+rVV10": {"reaction_energy_eV": -3.41}, "notes_on_the_results": {"doubts": ["Bonds other than its own changed too, and the energies include that.", "Its reaction energy is that of a lower form of the product, to which no way was calculated."]}}], "notes_on_the_results": {"doubts": ["The bound molecule has a bond far longer than in the gas (Si–O, by 22%), so it's only loosely called whole."]}}, "SiO₂": {"whole_molecule": {"held_by": "2 hydrogen bonds between its O and the face's H", "shortest_distances_Å": {"its O to the face's H": 1.68}, "bader_charge_of_the_bound_molecule_e": 0.07, "binding_energy_eV": {"r²SCAN+rVV10": -1.42, "rev-vdW-DF2": -1.36, "optB88-vdW": -1.7, "HSE06-D3(BJ)": -1.54, "ωB97M-V": -1.47, "spread": "0.34 eV (24%)"}, "vibrations": "calculated", "desorption": {"log10_prefactor_per_second_at_250_C": 20.5, "log10_rate_constant_per_second": {"r²SCAN+rVV10": [4.8, 7.8, 9.9], "rev-vdW-DF2": [5.6, 8.5, 10.4], "optB88-vdW": [1.5, 5.2, 7.6], "HSE06-D3(BJ)": [3.4, 6.7, 8.9], "ωB97M-V": [4.3, 7.4, 9.5], "spread": [4.1, 3.3, 2.8]}}}, "fastest_reaction_by_r²SCAN+rVV10_at_250_C": {"equation": "O–H* + Si(nPr)(OMe)₃ → O–Si(nPr)(OMe)₂* + MeOH", "sort": "exchange of its OMe with the face's O–H", "lengths_at_its_top_Å": {"O–H, parting": 1.36, "Si–O, parting": 1.78, "H–O, forming": 1.08, "Si–O, forming": 2.09}, "reaction_energy_with_the_by_product_in_the_gas_eV": {"r²SCAN+rVV10": -0.9, "rev-vdW-DF2": -0.85, "optB88-vdW": -1.02, "HSE06-D3(BJ)": -1.0, "ωB97M-V": -0.91, "spread": "0.17 eV (19%)"}, "desorption_barrier_of_the_by_product_eV": {"r²SCAN+rVV10": 0.4, "rev-vdW-DF2": 0.32, "optB88-vdW": 0.43, "HSE06-D3(BJ)": 0.33, "ωB97M-V": 0.39, "spread": "0.11 eV (27%)"}, "vibrations": "calculated", "log10_prefactor_per_second_at_250_C": 12.0}}}, "inhibitor_layers": {"Mo(110)": {"form": "a layer of SiC₅H₁₃O₂ and CH₂O from Si(nPr)(OMe)₃, held by Si–Mo and O–Mo bonds (Si(nPr)(OMe)₃ → SiC₅H₁₃O₂* + CH₂O* + ½ H₂)", "doubts": ["Some of these results are doubtful; see the notes after them."], "molecules_in_the_cell": 3, "molecules_per_nm2": 2.0, "height_Å": 6.0, "bonds_to_the_face_of_its_largest_fragment": {"Si–Mo": {"for_each_molecule": 1.0, "mean_Å": 2.5}, "O–Mo": {"for_each_molecule": 1.7, "mean_Å": 2.25}}, "share_of_the_face_hidden_from_above": 0.97, "widest_opening_from_above_Å": 0.8, "widest_opening_with_one_missing_Å": 4.0, "energy_of_adding_the_first_eV": {"r²SCAN+rVV10": -2.9, "rev-vdW-DF2": -2.66, "optB88-vdW": -2.62, "spread": "0.28 eV (10%)"}, "loss_by_heat": {"equation": "C₅H₁₃O₂Si* → C₃H₇* + C₂H₆O₂Si*", "doubts": ["Some of these results are doubtful; see the notes after them."], "reaction_energy_eV": {"r²SCAN+rVV10": 0.28, "rev-vdW-DF2": 0.32, "optB88-vdW": 0.47, "spread": "0.19 eV (68%)"}, "vibrations": "calculated and estimated", "log10_rate_of_crossing_its_top_per_molecule_per_second": {"r²SCAN+rVV10": [3.3, 5.1, 6.4], "rev-vdW-DF2": [3.5, 5.3, 6.6], "optB88-vdW": [2.2, 4.3, 5.7], "spread": [1.3, 1.0, 0.9]}, "notes_on_the_results": {"doubts": ["By r²SCAN+rVV10 at 250 °C its product mostly falls back, so its rate of crossing is an upper limit on its decomposing by this path.", "A stretch of its way has no located saddle, and a higher one may lie there.", "In C₅H₁₃O₂Si* → C₃H₇* + C₂H₆O₂Si* nothing was followed to the gas. Its products lie where the path ended, which may be far above their lowest places. So the molecule may decompose nearly as fast as it crosses that top.", "Its molecules also rest on the face by a fully bonded N, O or S. Scissions at that atom weren't searched, so the layer may go far sooner than this."]}}, "loss_by_H₂": {"equation": "C₅H₁₃O₂Si* + H₂ → C₅H₁₄O₂Si + H*", "doubts": ["An estimate of a top's vibrations is raised by 0.07 eV at 500 K, which is the median excess of the calculated ones in like losses.", "Some of these results are doubtful; see the notes after them."], "reaction_energy_with_the_by_product_in_the_gas_eV": {"r²SCAN+rVV10": 1.07, "rev-vdW-DF2": 1.0, "optB88-vdW": 1.25, "spread": "0.25 eV (23%)"}, "vibrations": "calculated and estimated", "log10_rate_per_molecule_per_second": {"r²SCAN+rVV10": [-9.4, -6.3, -4.6], "rev-vdW-DF2": [-8.6, -6.1, -4.5], "optB88-vdW": [-8.5, -6.0, -4.4], "spread": [0.9, 0.3, 0.2]}, "notes_on_the_results": {"doubts": ["Its top has no imaginary vibration among the atoms that were moved, so it's very flat, or needs more of the face to move.", "Its saddle is very loose, or another motion's.", "A path with a saddle 1.15 eV lower was passed over, for its poorer product or its other stages.", "The layer is crowded, in that its weakest molecule gains 1.0 eV less than a lone one in r²SCAN+rVV10. Any one molecule's loss can relieve that, so a fast loss may only thin the layer."]}}, "notes_on_the_results": {"doubts": ["A lone molecule's first product reacted further as DFT relaxed it, and the layer is of what it became. In a crowded layer that might not happen.", "The program warned of the cell with 4 molecules (density in vacuum)."]}}, "SiO₂": {"form": "a layer of SiC₅H₁₃O₂ from Si(nPr)(OMe)₃, held by Si–O bonds, in place of some of the face's H (Si(nPr)(OMe)₃ + H* → SiC₅H₁₃O₂* + CH₄O)", "molecules_in_the_cell": 4, "molecules_per_nm2": 2.8, "height_Å": 4.7, "bonds_to_the_face": {"Si–O": {"for_each_molecule": 1.0, "mean_Å": 1.64}}, "hydrogen_bonds": {"the face's O–H to its O": {"for_each_molecule": 0.2, "mean_Å": 1.66}}, "share_of_the_face_hidden_from_above": 0.97, "widest_opening_from_above_Å": 0.7, "widest_opening_with_one_missing_Å": 4.2, "face's_protons_left_in_the_cell": {"O–H": 2}, "energy_of_adding_the_first_eV": {"r²SCAN+rVV10": -0.97, "rev-vdW-DF2": -0.94, "optB88-vdW": -1.12, "HSE06-D3(BJ)": -1.1, "ωB97M-V": -1.0, "spread": "0.18 eV (19%)"}, "loss_by_heat": {"equation": "C₅H₁₃O₂Si* + H* → C₃H₈ + C₂H₆O₂Si*", "doubts": ["The step C₅H₁₃O₂Si* + H* → C₃H₈ + C₂H₆O₂Si* uses up a cell's 2 remaining acidic H, so by itself it can take at most 2 of its 4 molecules, and only thins the layer.", "Some of these results are doubtful; see the notes after them."], "reaction_energy_with_the_by_product_in_the_gas_eV": {"r²SCAN+rVV10": -0.63, "rev-vdW-DF2": -0.66, "optB88-vdW": -0.49, "HSE06-D3(BJ)": -0.66, "ωB97M-V": -0.55, "spread": "0.17 eV (27%)"}, "vibrations": "calculated", "log10_rate_per_molecule_per_second": {"r²SCAN+rVV10": [-17.2, -11.5, -7.6], "rev-vdW-DF2": [-16.5, -10.9, -7.1], "optB88-vdW": [-17.7, -11.9, -8.0], "HSE06-D3(BJ)": [-17.9, -12.1, -8.1], "ωB97M-V": [-19.4, -13.3, -9.1], "spread": [2.9, 2.4, 2.0]}, "notes_on_the_results": {"doubts": ["A stretch of its way has no located saddle, and a higher one may lie there.", "The step C₅H₁₃O₃Si* + H* → C₅H₁₄O₃Si uses up a cell's 2 remaining acidic H, so by itself it can take at most 2 of its 4 molecules, and only thins the layer.", "The layer is crowded, in that its weakest molecule gains 0.3 eV less than a lone one in r²SCAN+rVV10. Any one molecule's loss can relieve that, so a fast loss may only thin the layer."]}}, "loss_by_H₂": {"equation": "C₅H₁₃O₂Si* + H₂ → C₅H₁₄O₂Si + H*", "doubts": ["Some of these results are doubtful; see the notes after them."], "reaction_energy_with_the_by_product_in_the_gas_eV": {"r²SCAN+rVV10": 2.1, "rev-vdW-DF2": 1.87, "optB88-vdW": 2.33, "HSE06-D3(BJ)": 1.99, "ωB97M-V": 2.19, "spread": "0.46 eV (22%)"}, "vibrations": "calculated", "log10_rate_per_molecule_per_second": {"r²SCAN+rVV10": [-28.0, -22.1, -18.1], "rev-vdW-DF2": [-27.4, -21.6, -17.6], "optB88-vdW": [-28.2, -22.2, -18.2], "HSE06-D3(BJ)": [-28.0, -22.1, -18.0], "ωB97M-V": [-29.0, -22.9, -18.7], "spread": [1.6, 1.3, 1.1]}, "notes_on_the_results": {"doubts": ["This is of H₂'s binding. No bound state of the whole molecule was found.", "The layer is crowded, in that its weakest molecule gains 0.3 eV less than a lone one in r²SCAN+rVV10. Any one molecule's loss can relieve that, so a fast loss may only thin the layer."]}}, "notes_on_the_results": {"doubts": ["By r²SCAN+rVV10 this form wouldn't be taken up in 100 s at 100 Pa and then stay for a second, between 100 and 300 °C, so the layer may not form."]}}}, "precursor_on_a_full_layer": {"Mo(110)": {"note": "These take the layer as given, though r²SCAN+rVV10 doesn't show it to stay at 150 or 250 or 350 °C.", "cell": "1.54 nm², with 163 atoms in the slab and its layer, 2×2 k-points and a cutoff of 540 eV", "not_searched": ["The clean face's reaction Mo(NtBu)₂(NMe₂)₂ → C₁₂H₂₉MoN₄* + H*, by C–H scission wasn't searched here."], "whole_molecule": {"held_by": "no bond or hydrogen bond, going by distances", "shortest_distances_Å": {"its Mo to an inhibitor's H": 3.13}, "height_of_its_Mo_above_the_undisturbed_layer's_highest_heavy_atom_Å": 2.3, "bader_charge_of_the_bound_molecule_e": 0.01, "binding_energy_eV": {"r²SCAN+rVV10": -0.9, "rev-vdW-DF2": -0.77, "optB88-vdW": -1.16, "spread": "0.39 eV (43%)"}, "vibrations": "estimated", "desorption": {"log10_prefactor_per_second_at_250_C": 19.7, "log10_rate_constant_per_second": {"r²SCAN+rVV10": [10.3, 12.1, "at once"], "rev-vdW-DF2": [11.9, "at once", "at once"], "optB88-vdW": [7.3, 9.7, 11.3], "spread": [4.6, null, null]}}}, "fastest_reaction_by_r²SCAN+rVV10_at_250_C": {"equation": "Mo(NtBu)₂(NMe₂)₂ → Mo(NtBu)₂(NMe₂)* + NMe₂*", "doubts": ["Some of these results are doubtful; see the notes after them."], "sort": "scission of its Mo–NMe₂ bond", "lengths_at_its_top_Å": {"Mo–N, parting": 2.91}, "reaction_energy_eV": {"r²SCAN+rVV10": 0.6, "rev-vdW-DF2": 0.91, "optB88-vdW": 0.53, "spread": "0.38 eV (63%)"}, "vibrations": "estimated", "log10_prefactor_per_second_at_250_C": 10.6, "notes_on_the_results": {"doubts": ["Its product has a MoC₁₀H₂₄N₃ with no bond to the face or the layer. Whether that would stay wasn't calculated.", "The search moved inhibitors by up to 3.1 Å across the face, and the energies include that. No barrier to those moves was calculated, so the layer may block more than this shows."]}}}, "SiO₂": {"note": "These take the layer as given, though r²SCAN+rVV10 doesn't show it to stay at 150 or 250 or 350 °C.", "doubts": ["Some of these results are doubtful; see the notes after them."], "not_searched": ["The clean face's reaction O–H* + Mo(NtBu)₂(NMe₂)₂ → O–Mo(NtBu)(NHtBu)(NMe₂)₂* wasn't searched here."], "whole_molecule": {"held_by": "no bond or hydrogen bond, going by distances", "shortest_distances_Å": {"its H to an inhibitor's Si": 3.05}, "height_of_its_Mo_above_the_undisturbed_layer's_highest_heavy_atom_Å": 2.8, "bader_charge_of_the_bound_molecule_e": 0.02, "binding_energy_eV": {"r²SCAN+rVV10": -0.82, "rev-vdW-DF2": -0.69, "optB88-vdW": -1.12, "HSE06-D3(BJ)": -0.81, "ωB97M-V": -0.96, "spread": "0.43 eV (52%)"}, "vibrations": "estimated", "desorption": {"log10_prefactor_per_second_at_250_C": 19.7, "log10_rate_constant_per_second": {"r²SCAN+rVV10": [11.3, 12.9, "at once"], "rev-vdW-DF2": [12.8, "at once", "at once"], "optB88-vdW": [7.7, 10.0, 11.6], "HSE06-D3(BJ)": [11.4, "at once", "at once"], "ωB97M-V": [9.6, 11.6, 12.9], "spread": [5.1, null, null]}}}, "notes_on_the_results": {"doubts": ["D3's coefficients for Mo switch near these structures, by a step of about 0.13 eV for each such atom, so HSE06-D3(BJ)'s values are less sure."]}}}, "precursor_on_a_layer_with_one_molecule_missing": {"Mo(110)": {"note": "These take the layer as given, though r²SCAN+rVV10 doesn't show it to stay at 150 or 250 or 350 °C.", "cell": "1.54 nm², with 138 atoms in the slab and its layer, 2×2 k-points and a cutoff of 540 eV", "doubts": ["Some of these results are doubtful; see the notes after them."], "not_searched": ["The clean face's reaction Mo(NtBu)₂(NMe₂)₂ → C₁₂H₂₉MoN₄* + H*, by C–H scission wasn't searched here."], "whole_molecule": {"held_by": "no bond or hydrogen bond, going by distances", "shortest_distances_Å": {"its H to the face's Mo": 2.29}, "height_of_its_Mo_above_the_undisturbed_layer's_highest_heavy_atom_Å": 0.5, "bader_charge_of_the_bound_molecule_e": -0.02, "binding_energy_eV": {"r²SCAN+rVV10": -1.23, "rev-vdW-DF2": -1.05, "optB88-vdW": -1.45, "spread": "0.40 eV (33%)"}, "vibrations": "estimated", "desorption": {"log10_prefactor_per_second_at_250_C": 19.7, "log10_rate_constant_per_second": {"r²SCAN+rVV10": [6.4, 8.9, 10.7], "rev-vdW-DF2": [8.5, 10.7, 12.1], "optB88-vdW": [3.8, 6.9, 8.9], "spread": [4.7, 3.8, 3.2]}}}, "fastest_reaction_by_r²SCAN+rVV10_at_250_C": {"equation": "[CH₂O]* + Mo(NtBu)₂(NMe₂)₂ → NMe₂* + [CH₂O]Mo(NtBu)₂(NMe₂)*, where the inhibitor's group is in square brackets", "doubts": ["Some of these results are doubtful; see the notes after them."], "sort": "an attack at the O that anchors the inhibitor, with a ligand going to the face's Mo", "lengths_at_its_top_Å": {"Mo–N, parting": 2.96, "Mo–O, forming": 2.16}, "reaction_energy_eV": {"r²SCAN+rVV10": -1.25, "rev-vdW-DF2": -0.88, "optB88-vdW": -1.32, "spread": "0.44 eV (35%)"}, "vibrations": "estimated", "log10_prefactor_per_second_at_250_C": 9.5, "notes_on_the_results": {"doubts": ["By r²SCAN+rVV10 at 250 °C its product mostly falls back, so its rate rests on the assumed further step, and would be higher if that is quicker."]}}, "notes_on_the_results": {"doubts": ["The whole precursor also has a lower state between the inhibitors. In r²SCAN+rVV10 it lies at -1.49 eV from the gas, and a held structure on that way in at +2.41. The rates don't wait in it, and so may be too high where it's cool."]}}, "SiO₂": {"note": "These take the layer as given, though r²SCAN+rVV10 doesn't show it to stay at 150 or 250 or 350 °C.", "not_searched": ["The clean face's reaction O–H* + Mo(NtBu)₂(NMe₂)₂ → O–Mo(NtBu)(NHtBu)(NMe₂)₂* wasn't searched here."], "whole_molecule": {"held_by": "no bond or hydrogen bond, going by distances", "shortest_distances_Å": {"its H to an inhibitor's O": 2.38}, "height_of_its_Mo_above_the_undisturbed_layer's_highest_heavy_atom_Å": 0.1, "bader_charge_of_the_bound_molecule_e": 0.03, "binding_energy_eV": {"r²SCAN+rVV10": -0.98, "rev-vdW-DF2": -0.85, "optB88-vdW": -1.36, "HSE06-D3(BJ)": -1.0, "ωB97M-V": -1.09, "spread": "0.51 eV (52%)"}, "vibrations": "estimated", "desorption": {"log10_prefactor_per_second_at_250_C": 19.7, "log10_rate_constant_per_second": {"r²SCAN+rVV10": [9.4, 11.4, 12.7], "rev-vdW-DF2": [10.9, 12.6, "at once"], "optB88-vdW": [4.8, 7.7, 9.6], "HSE06-D3(BJ)": [9.1, 11.2, 12.5], "ωB97M-V": [8.1, 10.3, 11.8], "spread": [6.1, 4.9, null]}}}, "fastest_reaction_by_r²SCAN+rVV10_at_250_C": {"equation": "O–H* + Mo(NtBu)₂(NMe₂)₂ → O–Mo(NtBu)₂(NMe₂)* + HNMe₂", "sort": "exchange of its NMe₂ with the face's O–H", "lengths_at_its_top_Å": {"O–H, parting": 1.51, "H–N, forming": 1.08, "Mo–O, forming": 3.04}, "reaction_energy_with_the_by_product_in_the_gas_eV": {"r²SCAN+rVV10": 0.19, "rev-vdW-DF2": 0.45, "optB88-vdW": -0.03, "HSE06-D3(BJ)": 0.18, "ωB97M-V": -0.04, "spread": "0.49 eV (258%)"}, "desorption_barrier_of_the_by_product_eV": {"r²SCAN+rVV10": 1.09, "rev-vdW-DF2": 0.96, "optB88-vdW": 1.16, "HSE06-D3(BJ)": 0.93, "ωB97M-V": 1.15, "spread": "0.23 eV (21%)"}, "vibrations": "calculated and estimated", "log10_prefactor_per_second_at_250_C": 9.9}, "other_reactions": [{"equation": "O–[C₅H₁₃O₂Si]* + Mo(NtBu)₂(NMe₂)₂ → O–Mo(NtBu)₂(NMe₂)* + [C₅H₁₃O₂Si]NMe₂, where the inhibitor's group is in square brackets", "doubts": ["Some of these results are doubtful; see the notes after them."], "r²SCAN+rVV10": {"reaction_energy_with_the_by_product_in_the_gas_eV": 0.66}, "notes_on_the_results": {"doubts": ["Its saddle wasn't followed down to the reactants and the products."]}}]}}, "comparison": {"about": "These are calculated steps on ideal slabs, and no forecast of whether or where a film grows, even where the methods agree. A rule that we built on such steps called 22 of 50 published cases of selective deposition rightly (44%), where always saying “no selectivity” gets 25. What follows comes from the same states as the rates above. The precursor's uptake is how often an empty site gains it for at least a second. Where the bound molecule stays that long, every collision is assumed to count, less any that a calculated saddle before that state turns back. Otherwise it's the collisions times the chance of its likeliest reaction that leaves its central atom there. It has a range where a product can fall back or carry that atom off, or where the whole molecule, if it ignored its neighbours, would fill most sites but leaves within a second, as the further step that uses that state up takes a second or no time. Where r²SCAN+rVV10 has a by-product leave within that second, its calculated exit is the further step, and gives no range. By our own criterion the inhibitor stays where a lone molecule takes the layer's form within 100 s at 100 Pa, and then can't return to the gas within a second. A form that loses an H to a metal, or an acidic one to a bare metallic nitride's N or a metal's adsorbed O (whose hop to the metal is assumed), stays instead unless it's over 0.2 eV uphill in free energy, with that H adsorbed or gone as H₂ at 0.1 Pa, and always where we lack the H's energy. The layer is then taken to be complete, unless heat removes one of its molecules, or takes one over the top of a scission on a metal (other than a β hydrogen's), within a second, which may only thin it, and the precursor then has no rate. Nor has it where a form that wouldn't last crosses such a top, or loses one of two fragments other than H, sooner than it returns to the gas. Otherwise, where no form stays the surface is taken to be clean, though a few molecules may still break there, and where only another form does, whose layer wasn't calculated, the precursor has no rate. A layer is full by our own cut-off on what a further molecule gains, and a missing molecule's site is as it was before the inhibitor came. Further bonds, cross-links and reactions of a molecule's leftover ligands are left out, and only a few sorts of loss were searched. A form that has given off a by-product is assumed not to return, though on a hydroxylated oxide it might, by taking a neighbouring OH's proton.", "the_inhibitor's_fate": {"Mo(110)": {"note": "These leave out a possible way of decomposing, which wasn't searched.", "r²SCAN+rVV10": ["thins or decomposes", "thins or decomposes", "thins or decomposes"], "rev-vdW-DF2": ["thins or decomposes", "thins or decomposes", "thins or decomposes"], "optB88-vdW": ["thins or decomposes", "thins or decomposes", "thins or decomposes"]}, "SiO₂": {"r²SCAN+rVV10": ["reacts too slowly to stay", "reacts too slowly to stay", "reacts too slowly to stay"], "rev-vdW-DF2": ["reacts too slowly to stay", "reacts too slowly to stay", "reacts too slowly to stay"], "optB88-vdW": ["reacts too slowly to stay", "stays", "stays"], "HSE06-D3(BJ)": ["reacts too slowly to stay", "reacts too slowly to stay", "reacts too slowly to stay"], "ωB97M-V": ["reacts too slowly to stay", "reacts too slowly to stay", "reacts too slowly to stay"]}}, "log10_of_the_precursor's_uptake_on_Mo(110)_over_that_on_SiO₂": {"without the inhibitor": {"r²SCAN+rVV10": [0.0, 0.0, 0.0], "rev-vdW-DF2": [0.0, 0.0, 0.0], "optB88-vdW": [0.0, 0.0, 0.0], "spread": [0.0, 0.0, 0.0]}}, "at_250_C": {"the inhibitor": "By r²SCAN+rVV10, on Mo(110) the inhibitor thins or decomposes, and on SiO₂ it reacts too slowly to stay. On Mo(110) heat breaks up a better-held molecule of the layer in very roughly 10^-5 s (C₅H₁₃O₂Si* → C₃H₇* + C₂H₆O₂Si*, +0.3 eV), though its fragments may rejoin. What that leaves can differ from the calculated gap. On Mo(110) the layer is of what a lone molecule went on to become (Si(nPr)(OMe)₃ → SiC₅H₁₃O₂* + CH₂O* + ½ H₂) after scission of one of its C–H bonds, which might not happen in a crowd. On SiO₂ the inhibitor would react in about 10^3.2 s, so a longer dose or a slightly lower barrier would leave some of it. By optB88-vdW, on SiO₂ it stays.", "without the inhibitor": "By r²SCAN+rVV10, on Mo(110) the precursor binds by 5.3 eV and stays, and is assumed to be taken up at every collision, which is an upper limit, as any barrier on its way in is left out. On SiO₂ the precursor is taken up by reacting (O–H* + Mo(NtBu)₂(NMe₂)₂ → O–Mo(NtBu)₂(NMe₂)* + HNMe₂), at about 10^4 s⁻¹. On SiO₂ DFT didn't search for a barrier on the way to that path's start, so the rate may be too high. Its calculated uptake is within tenfold on the two by all 3 methods. It's over 1 s⁻¹ on both by all 3 methods."}}, "run_times": {"about": "Measured hours of all the calculations that this pair draws on, most of which other records share. A card is a GPU.", "programs": ["dft", "dft", "PET-MAD-S 1.6.0", "dft-python", "simple-dftd3 1.7"], "r²SCAN+rVV10": {"core_hours": 3616.78, "card_hours": 0.42}, "rev-vdW-DF2": {"core_hours": 317.93}, "optB88-vdW": {"core_hours": 312.5}, "HSE06-D3(BJ)": {"core_hours": 24.84, "card_hours": 0.18}, "ωB97M-V": {"core_hours": 81.58, "card_hours": 0.33}, "searches, and other runs": {"core_hours": 931.24, "card_hours": 0.29}}}